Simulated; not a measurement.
{"formula": "CeO2", "space_group": "Fm-3m", "property": "the formation energy and the cohesive energy", "method": {"name": "the RPA on formation and cohesion, starting from the crystal as relaxed in r²SCAN", "program": "VASP 6.6.1", "as_run": ["VASP calculated the energy by the RPA, with exact exchange, on r²SCAN's orbitals, for the structure that r²SCAN relaxed, and moved no atom."], "by_quantity": ["formation energy: RPA"], "in_general": "Exact exchange plus correlation in the random-phase approximation (RPA), on r²SCAN's orbitals, for the relaxed crystal, its elements and most free atoms, without vibrations. It takes metals and magnets. In our tests it missed 41 measured formation enthalpies by 0.05 eV per atom on average, and r²SCAN by 0.07. Twelve light insulators' cohesive energies were 0.1 to 0.4 eV per atom below the measurements in Goldzak et al. (2022). VASP gives the exchange and correlation energies. In a second check, our DFT code repeats them for the crystal and most elements, but no free atom. Our own scripts combine and extrapolate runs with several cutoffs, k-meshes, boxes and frozen cores.", "caveats": ["In our tests the RPA bound most nonmagnetic oxides and fluorides too weakly, usually by under 0.1 eV per atom, and at worst by about 0.2.", "The error is judged from the changes with the k-mesh and from tests against a second program. It leaves out the RPA's own error.", "The RPA's orbitals, r²SCAN's and not PBEsol's, were chosen here partly because they matched measured energies and volumes slightly better, in tests that may have included this crystal."]}, "notes": ["VASP calculated the energy by the RPA, with exact exchange, on r²SCAN's orbitals, for the structure that r²SCAN relaxed, and moved no atom.", "The error is judged from the changes with the k-mesh and from tests against a second program. It leaves out the RPA's own error. Between two forms of one formula the elements cancel, which usually leaves an error of 0.01 to 0.025 eV per atom. The calculations went as far as 125 k-points for CeO₂."], "structure": {"cell": {"a": 5.438}, "sites": [["Ce", "4a", 0, 0, 0], ["O", "8c", 0.25, 0.25, 0.25]], "relaxed_in": "r²SCAN", "starting_structure": "a measured one from the Crystallography Open Database"}, "values": {"formation_energy_by_the_RPA_in_eV_per_atom": -3.7, "cohesive_energy_by_the_RPA_in_eV_per_atom": null}, "notes_on_the_results": {"notes": ["Formation energy by the RPA: −3.70 ± 0.03 eV per atom, from fcc Ce (space group Fm-3m) and O₂ molecules, whose energies were found beforehand. Solid Ce is as r²SCAN+rVV10 relaxed it.", "r²SCAN itself gives a formation energy of −3.718 eV per atom. In our tests the RPA bound most nonmagnetic oxides and fluorides too weakly, usually by under 0.1 eV per atom, and at worst by about 0.2.", "There is no cohesive energy by the RPA, since this set-up has no energy for a free atom of Ce. r²SCAN itself gives a cohesive energy of 6.94 eV per atom."], "on_the_method": {"uncertainty_of_the_calculation": {"formation energy": "0.03 eV per atom"}}}, "run_times": {"this_calculation": ["Choice of k-meshes: 1 s on 4 vCPUs (AMD EPYC).", "VASP, r²SCAN ground state, 4 runs (3 atoms): from 23 s (5×5×5 k-mesh) to 46 s (864 k-points) on 16 vCPUs (AMD EPYC), summing to 2.1 min.", "VASP, RPA@r²SCAN total energy with its ground state (3 atoms, 4×4×4 k-mesh, 540 eV cutoff, all bands, 360 eV response cutoff): 8.6 min on 16 vCPUs (AMD EPYC).", "VASP, RPA@r²SCAN total energy at reduced cutoffs with its ground state, 2 runs (3 atoms, 400 eV cutoff, bands to 220 eV, 150 eV response cutoff): 73 s (4×4×4 k-mesh) and 1.7 min (5×5×5 k-mesh) on 16 vCPUs.", "Together these used 3.6 vCPU-hours."]}}